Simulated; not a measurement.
{"formula": "CrFeAl", "space_group": "I4mm", "property": "magnetic ground state among collinear orders", "method": {"name": "r²SCAN", "program": "dft", "known_error": "On metals of V to Ni other than oxides and halides in our tests, it told rightly whether a magnet has a net moment or is an antiferromagnet in 82 of 96, made strong magnets' net moments 14% too large on average, and gave moments to 13 of 22 that have no magnetic order. Its competing phases and elements may have used any of our builds. Put on one zero, their energies agreed within 0.13 meV per atom in nine of ten, but about one magnetic run in fifty ended in another state."}, "notes": ["The moments are spins alone, and a site's is that within a sphere whose radius is about 0.4 of its atom's shortest bond.", "r²SCAN puts the magnetic metals Cr, Fe and Co too low in energy beside many of their compounds, so one that has been made can seem unstable, most of all where that element is among its competing phases.", "Plain r²SCAN's moments in the antiferromagnetic metals that we tested were about right where the measured ones are large, but 1 to 2 μB too high where those are about 2 μB or less. Plain r²SCAN also gives moments, small or large, to many metals that have no magnetic order."], "caution": "Some of these results are doubtful; see the notes after them.", "values": {"magnetic_order": "antiferromagnetic", "kind_of_order_is_decided_in_this_method": true, "net_moment_μB_per_formula_unit": 0.0, "site_moments_μB": {"Cr": [2.47, -2.47], "Fe": [1.73, -1.73]}, "list_of_orders": [{"order": "the ground state's order (spins opposed in half of the Cr–Fe pairs at 2.49 Å and all at 3.11 Å)", "energy_meV_per_magnetic_atom": -223}, {"order": "spins opposed in half of the Cr–Fe pairs at 2.49 Å and none at 3.11 Å (2.1 μB on Fe)", "energy_meV_per_magnetic_atom": -166}, {"order": "Cr opposed to Fe (spins opposed in all of the Cr–Fe pairs at 2.49 Å and all at 3.11 Å) (2.0 μB on Cr and 2.3 μB on Fe)", "energy_meV_per_magnetic_atom": -160}, {"order": "spins opposed in all of the Cr–Fe pairs at 2.49 Å and none at 3.11 Å (2.4 μB on Fe)", "energy_meV_per_magnetic_atom": -83}, {"order": "parallel spins (1.8 μB on Cr and 1.3 μB on Fe)", "energy_meV_per_magnetic_atom": 0}]}, "structure": {"cell": {"a": 2.891, "c": 9.066}, "sites": [["Cr", "2a", 0, 0, 0], ["Fe", "2a", 0, 0, 0.3431], ["Al", "2a", 0, 0, 0.6851]], "relaxed_in": "r²SCAN", "starting_structure": "a calculated one from the Alexandria database"}, "ground_state": {"method": "r²SCAN", "program": "dft", "energy_above_hull_meV_per_atom": 185}, "notes_on_the_results": {"notes": ["By their coarse meshes of k-points, the list's energies can be several meV off.", "Spins are opposed in half of the Cr–Fe pairs at 2.49 Å and in all of the Cr–Cr pairs at 2.89 Å.", "This is the lowest state found from 23 collinear starts. The list's distances and energies, per Cr or Fe atom, are from rougher runs with fewer k-points, on one structure close to the final one. With the two compared states relaxed and with the full k-points, this state lies 131 meV per Cr or Fe atom below parallel spins. The list leaves out further states, from −59 up.", "In its magnetic order, a distortion strains the crystal by up to 0.3%, which is averaged out in the structure that is given."]}}